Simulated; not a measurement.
{"formula": "CaSc3Se4", "space_group": "Cmmm", "property": "optical response and colour of a metal", "method": {"name": "r²SCAN", "program": "dft", "known_error": "In our tests on 21 metals, its reflectance near 633 nm missed the measured one by 4 percentage points in the median, but by 19 to 28 in copper, TiN and AuAl₂, and in an earlier test by 38 in VN."}, "notes": ["The spectrum is that of independent particles, without local fields or spin–orbit coupling. The free electrons' damping isn't calculated, but taken as 0.1 eV. The transitions between bands are smeared by 0.1 eV, and their lifetimes, which would smooth peaks and dips, are left out.", "A reflectance is a flat surface's at normal incidence, and the colour is that of its mirror reflection in daylight. They and ε are means over polarisations. The film is free-standing and has that mean ε, and the sunlight is AM1.5G. The sphere is far smaller than the wavelength, and a value for a range is a mean over photon energy. The dip is the lowest clear local minimum from 390 to 750 nm, and its place is only rough.", "The lowest plasmon is taken as the first energy at which ε₁ rises through zero with an ε₂ under 2, or under 5 if that zero is sharp. The strongest peak of energy loss can lie far higher."], "values": {"unscreened_plasma_energy_of_free_electrons_eV": 4.39, "least_unscreened_plasma_energy_over_polarisations_eV": 4.21, "polarisation_of_plasmon_and_onset": "none, as they are those of the mean ε", "lowest_plasmon_eV": 2.11, "interband_onset_eV": null, "width_of_clear_window_above_plasmon_eV": 0.0, "reflectance_percent": {"450 nm": 11, "550 nm": 6, "633 nm": 39, "650 nm": 44}, "permittivity_at_633_nm": {"ε1": -1.1, "ε2": 1.8}, "dip_in_reflectance": {"wavelength_nm": 530, "reflectance_percent": 5}, "interband_ε2": {"0.5 eV": 29, "0.75 eV": 7.6, "1 eV": 3.8, "1.25 eV": 2.7, "1.5 eV": 2.1, "2 eV": 1.4, "3 eV": 1.2, "5 eV": 7.7}, "plasmonic_quality_−ε1/ε2_at_633_nm": 0.63, "colour_CIELAB": {"L*": 43, "a*": 42, "b*": 6, "C*": 42}, "sunlight_absorbed_by_an_opaque_piece_percent": 48, "daylight_through_a_10_nm_film_percent": 87, "width_of_hyperbolic_range_eV": 0.0, "absorption_of_a_small_sphere_in_water_um2_per_um3": {"400 to 700 nm": 18, "700 to 1350 nm": 27}, "mean_interband_ε2_from_800_to_2500_nm": 6.5}, "structure": {"cell": {"a": 7.892, "b": 11.125, "c": 3.922}, "sites": [["Ca", "2a", 0, 0, 0], ["Sc", "2b", 0.5, 0, 0], ["Sc", "4f", 0.25, 0.25, 0.5], ["Se", "4h", 0.2608, 0, 0.5], ["Se", "4i", 0, 0.2552, 0]], "relaxed_in": "r²SCAN", "starting_structure": "a calculated one from the Alexandria database"}, "ground_state": {"method": "r²SCAN", "program": "dft", "energy_above_hull_meV_per_atom": 60, "magnetic_order": "none"}, "notes_on_the_results": {"notes": ["The free electrons' plasma energy is 4.39 eV (4.2 along a, 4.3 along b and 4.6 along c). With the transitions between bands, the lowest plasmon lies at 2.11 eV, where the mean ε₁ rises through zero and ε₂, with the free electrons' part, is 1.4. By axis, the lowest plasmons are: 2.09 eV along a, 2.12 eV along b and 2.13 eV along c.", "Up to 8 eV, the mean ε₂ of the transitions between bands has a local peak of 8.6 at 5.3 eV. It is already over 1 at 0.3 eV, the lowest energy that is looked at, so no onset is given. But it falls under 1 higher up. Counting only energies below 5 eV, it stays there longest from 2.25 eV, and that stretch ends at 2.60 eV. It is over 1 at the plasmon, so no clear window, in which it would stay under 1, opens there.", "At 633 nm, by axis, ε is −0.86 + 2.1i along a, −1.2 + 1.6i along b and −1.3 + 1.5i along c. Depending on the polarisation, it reflects 32% along a, 40% along b and 44% along c, a contrast of 12 points.", "Between 0.5 and 5 eV, a small sphere of it in water absorbs with its most prominent peak at 1.72 eV, where its cross-section for each volume is 80 μm² per μm³ and ε is −3.4 + 2.0i for the polarisation that absorbs most. The sphere's plasmon needs ε₁ near −3.5 and a small ε₂.", "From 7.27 eV to 7.63 eV, ε₁ is negative for one polarisation and positive for another. But to count as hyperbolic it has to be larger in size than ε₂ in both, and no such range is 0.05 eV wide. Within that stretch it comes nearest at 7.36 eV, where ε is 0.46 + 7.7i along a, 0.50 + 6.8i along b and −0.33 + 6.4i along c."]}, "run_times": {"this_property": ["r²SCAN single point with independent-particle optics (8 atoms, 336 k-points, 84-point k-mesh for the optics, 125 bands, k·p interpolation between the k-points): 98 s on 4 vCPUs (AMD EPYC)."]}}